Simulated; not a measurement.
{"formula": "PbBi2S4", "space_group": "Pnma", "property": "relaxed structure and ground state", "method": {"name": "AM05", "program": "VASP 6.6.1", "in_general": "The crystal is relaxed with density functional theory in VASP, a plane-wave PAW code, using AM05, a GGA functional, with spin. DFT starts from a learned potential's guess (PET-MAD or PET-OMat) where that lies near the starting structure, and from the starting structure too where the guess goes far. A few collinear magnetic orders are tried wherever a moment survives, and the relaxation keeps the starting symmetry unless such an order lowers it. All this is at 0 K, for perfectly ordered crystals, without zero-point energy, spin–orbit coupling, a Hubbard U or long-range dispersion forces. VASP gives the energies, forces and stresses, and our own optimiser moves the atoms and the cell, with the stress corrected for the finite cutoff.", "caveats": ["Spin–orbit coupling, which is left out, may narrow or close this gap. In our tests on 266 insulators with bismuth, pooled over methods from PBE and r²SCAN to hybrids and G₀W₀, it took 0.45 eV off the gap in the median, and up to 1.7."]}, "structure": {"cell": {"a": 12.156, "b": 4.018, "c": 14.707}, "sites": [["Pb", "4c", 0.2218, 0.25, 0.166], ["Bi", "4c", 0.0778, 0.25, 0.8989], ["Bi", "4c", 0.0678, 0.25, 0.3922], ["S", "4c", -0.0036, 0.25, 0.2126], ["S", "4c", 0.0808, 0.25, 0.5851], ["S", "4c", 0.2843, 0.25, 0.8113], ["S", "4c", 0.3645, 0.25, 0.5281]], "relaxed_in": "AM05", "starting_structure": "a measured one from the Crystallography Open Database", "before_relaxation": {"space_group": "Pnma", "cell": {"a": 11.802, "b": 4.076, "c": 14.569}, "sites": [["Pb", "4c", 0.2467, 0.25, 0.1526], ["Bi", "4c", 0.0681, 0.25, 0.8906], ["Bi", "4c", 0.1019, 0.25, 0.4053], ["S", "4c", 0.0174, 0.25, 0.2117], ["S", "4c", 0.0532, 0.25, 0.5931], ["S", "4c", 0.2587, 0.25, 0.7972], ["S", "4c", 0.3356, 0.25, 0.5161]]}}, "values": {"volume_Å3_per_atom": 25.66, "density_g_per_cm3": 6.97, "band_gap_eV": 1.0, "least_direct_gap_eV": 1.22, "magnetic_order": "none"}, "measured": ["Measured at an unlisted temperature: a = 11.802 Å, b = 4.076 Å and c = 14.569 Å (Olsen et al., Physics and Chemistry of Minerals, 2007; COD 9010916). The relaxed volume is 2.5% larger. In the measured cell, the relaxed fractional coordinates put the farthest atom 0.45 Å from its measured place."], "notes_on_the_results": {"notes": ["Relaxed PbBi₂S₄: space group Pnma, 28 atoms in the primitive cell, 25.66 Å³ per atom, 6.97 g/cm³", "Neighbours: Pb has 7 S at 2.82 to 3.35 Å [1 more S at 3.79 Å]. Bi1 and Bi2 have 6 S at 2.72 to 2.95 Å [BiS₆ octahedron, angles 79 to 112°]. S1 has 3 Bi (2 at 2.75 and 1 at 2.78 Å) and 1 Pb at 2.82 Å. S2 has 3 Bi (2 at 2.72 and 1 at 2.84 Å) and 2 Pb at 3.35 Å. S3 has 3 Bi (1 at 2.82 and 2 at 2.95 Å) and 2 Pb at 2.93 Å. S4 has 3 Bi (1 at 2.81 and 2 at 2.85 Å) and 2 Pb at 3.04 Å. The shortest Pb–Bi distance is 3.82 Å.", "DFT ends in this structure both from the starting structure and from a learned potential's guess.", "Elemental S couldn't be calculated in AM05, so there is no formation energy.", "Magnetism: no moments survive from a start with parallel spins.", "Band gap (AM05): 1.00 eV, indirect, from a point near k = (0, 0.44, 0) to a point near k = (0, 0, 0.33). The least direct gap is 1.22 eV, at a point near k = (0, 0, 0.33). Spin–orbit coupling, which is left out, may narrow or close this gap. In our tests on 266 insulators with bismuth, pooled over methods from PBE and r²SCAN to hybrids and G₀W₀, it took 0.45 eV off the gap in the median, and up to 1.7. Here k is in the reciprocal axes of the conventional cell."]}, "run_times": {"this_calculation": ["The learned potential PET-MAD, first guess at the structure, which DFT may not use (28 atoms): 10 s on 4 vCPUs (AMD EPYC).", "VASP, AM05 single point, 3 runs (28 atoms): from 2.0 min (8 k-points, spin-polarised, light settings) to 3.0 min (32 k-points) on 32 vCPUs, summing to 7.6 min.", "The learned potential PET-OMat, finite-difference Hessian to precondition DFT's relaxation, 3 runs (28 atoms): 10 to 15 s each on 4 vCPUs, summing to 38 s.", "VASP, AM05 relaxation, 3 runs (28 atoms): from 4.5 min (6 k-points, 5 steps) to 15 min (8 k-points, 13 steps) on 32 vCPUs, summing to 30 min.", "VASP, AM05 single point with band energies (28 atoms, 12 k-points, bands at 78 k-points): 10 min on 32 vCPUs (AMD EPYC).", "Together these used 26 vCPU-hours."]}}